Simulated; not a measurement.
{"formula": "LiFeSe4O10", "space_group": "Pnc2", "property": "phonon spectrum", "method": {"name": "harmonic phonons by finite displacements in r²SCAN+U", "program": "The DFT code for the forces and phonopy 4.13 for the interpolation, with our own scripts for the force constants and sums", "known_error": "In our tests of r²SCAN on magnetic insulators, mostly with a U, the highest optical frequency at Γ, without any longitudinal shift, was typically 1% from the measured one and at worst 35% (17 crystals), and the entropy, which lacks the spins' part, up to 22% too low (4)."}, "notes": ["The force constants are from frozen waves at 8 distinct wavevectors, on a superlattice that is at least 11 Å across.", "The LO–TO splitting is from Born charges and ε∞ found by perturbation theory with PBEsol+U, on the crystal as relaxed in PBEsol+U, with a U of 3.5 eV on Fe, so the longitudinal modes and the highest frequency are less sure than the rest.", "The sums over the modes are given whether or not the crystal survives to each temperature, and leave out anharmonicity, thermal expansion and the spins' part.", "An instability between the calculated wavevectors could be missed, as could a weak one to a uniform strain.", "The Debye temperature is that of a Debye spectrum with the same mean frequency, and can lie far from the usual one, which rests on the sound waves.", "The dispersion's lines are in the reciprocal axes of the conventional cell, and run from Γ up to the wave that doubles the primitive cell. A point with * is interpolated, which is least sure for the lowest branches, and can make a real mode imaginary. At ζ = 0 the longitudinal modes have their shift for that direction. Only the lowest and the highest modes are listed, and … stands for the rest.", "Wavevectors q are in the reciprocal axes of the conventional cell.", "The remaining notes are on the crystal's structure and ground state.", "In our tests on oxides, the gap in r²SCAN with a U missed measured ones by 0.5 eV on average, and was about as often too wide as too narrow.", "r²SCAN+U can choose the wrong magnetic order, or give one to a crystal that really has none."], "values": {"has_imaginary_modes": false, "highest_frequency_cm-1": 906, "optical_frequencies_at_gamma_cm-1": [55, 61, 71, 75, 83, 96, 100, 107, 111, 115, 121, 124, 126, 127, 135, 146, 148, 150, 151, 153, 163, 173, 176, 177, 178, 181, 185, 186, 189, 194, 205, 213, 220, 222, 226, 230, 231, 243, 256, 261, 264, 269, 275, 283, 295, 305, 307, 315, 319, 329, 331, 335, 336, 359, 362, 363, 368, 379, 383, 391, 393, 411, 419, 436, 438, 441, 443, 455, 459, 486, 494, 504, 511, 521, 524, 544, 560, 702, 702, 704, 719, 738, 745, 748, 802, 810, 812, 854, 855, 861, 863, 876, 906], "frequencies_at_zone_boundary_cm-1": {"q = (0, 0, 1/2)": [38, 38, 45, 45, 71, 71, 78, 78, 91, 91, 108, 108, 118, 118, 125, 125, 126, 126, 150, 150, 154, 154, 156, 156, 174, 174, 177, 177, 182, 182, 192, 192, 197, 197, 220, 220, 226, 226, 226, 226, 259, 259, 262, 262, 272, 272, 294, 294, 306, 306, 329, 329, 331, 331, 337, 337, 362, 362, 365, 365, 382, 382, 400, 400, 415, 415, 440, 440, 441, 441, 457, 457, 494, 494, 511, 511, 524, 524, 553, 553, 699, 699, 735, 735, 744, 744, 798, 798, 811, 811, 856, 856, 862, 862, 906, 906], "q = (1/2, 1/2, 1/2)": [59, 59, 63, 63, 78, 78, 87, 87, 100, 100, 108, 108, 118, 118, 120, 120, 132, 132, 148, 148, 152, 152, 156, 156, 165, 165, 176, 176, 185, 185, 193, 193, 199, 199, 206, 206, 229, 229, 241, 241, 243, 243, 268, 268, 273, 273, 291, 291, 308, 308, 313, 313, 329, 329, 332, 332, 356, 356, 376, 376, 388, 388, 392, 392, 414, 414, 432, 432, 446, 446, 453, 453, 489, 489, 511, 511, 536, 536, 557, 557, 699, 699, 717, 717, 744, 744, 787, 787, 820, 820, 851, 851, 867, 867, 881, 881], "q = (1/2, 0, 0)": [60, 61, 69, 69, 80, 82, 84, 94, 95, 109, 115, 115, 118, 119, 125, 127, 130, 139, 139, 142, 145, 146, 151, 159, 160, 165, 167, 173, 176, 182, 182, 186, 200, 207, 212, 223, 230, 231, 238, 240, 244, 247, 260, 262, 266, 277, 291, 293, 296, 309, 316, 317, 333, 343, 346, 358, 361, 362, 371, 372, 381, 385, 386, 410, 412, 424, 437, 441, 449, 467, 469, 480, 487, 490, 509, 511, 512, 523, 556, 565, 702, 705, 705, 715, 726, 749, 760, 812, 814, 835, 840, 854, 869, 871, 873, 885], "q = (0, 1/2, 0)": [60, 60, 69, 69, 82, 82, 93, 93, 99, 99, 106, 106, 110, 110, 125, 125, 133, 133, 141, 141, 152, 152, 158, 158, 168, 168, 175, 175, 178, 178, 189, 189, 196, 196, 215, 215, 217, 217, 239, 239, 245, 245, 269, 269, 271, 271, 295, 295, 296, 296, 316, 316, 336, 336, 343, 343, 359, 359, 379, 379, 395, 395, 398, 398, 425, 425, 435, 435, 450, 450, 458, 458, 489, 489, 515, 515, 532, 532, 564, 564, 699, 699, 722, 722, 753, 753, 781, 781, 814, 814, 858, 858, 869, 869, 887, 887], "q = (1/2, 0, 1/2)": [60, 60, 75, 75, 86, 86, 91, 91, 100, 100, 113, 113, 114, 114, 128, 128, 133, 133, 140, 140, 141, 141, 157, 157, 164, 164, 167, 167, 181, 181, 192, 192, 197, 197, 216, 216, 225, 225, 245, 245, 245, 245, 265, 265, 268, 268, 295, 295, 302, 302, 313, 313, 340, 340, 349, 349, 362, 362, 371, 371, 385, 385, 394, 394, 421, 421, 442, 442, 462, 462, 467, 467, 489, 489, 511, 511, 527, 527, 541, 541, 702, 702, 719, 719, 741, 741, 782, 782, 823, 823, 851, 851, 869, 869, 880, 880], "q = (1/2, 1/2, 0)": [64, 64, 67, 67, 82, 82, 86, 86, 93, 93, 104, 104, 115, 115, 126, 126, 132, 132, 146, 146, 151, 151, 157, 157, 164, 164, 174, 174, 184, 184, 194, 194, 197, 197, 215, 215, 223, 223, 234, 234, 247, 247, 268, 268, 278, 278, 296, 296, 307, 307, 310, 310, 330, 330, 334, 334, 356, 356, 378, 378, 386, 386, 394, 394, 412, 412, 432, 432, 446, 446, 449, 449, 489, 489, 511, 511, 539, 539, 559, 559, 699, 699, 708, 708, 746, 746, 793, 793, 818, 818, 848, 848, 869, 869, 880, 880], "q = (0, 1/2, 1/2)": [66, 66, 68, 68, 80, 80, 84, 84, 103, 103, 106, 106, 118, 118, 123, 123, 130, 130, 144, 144, 153, 153, 160, 160, 172, 172, 172, 172, 176, 176, 192, 192, 195, 195, 210, 210, 226, 226, 229, 229, 245, 245, 269, 269, 275, 275, 291, 291, 295, 295, 316, 316, 336, 336, 345, 345, 360, 360, 379, 379, 387, 387, 400, 400, 429, 429, 435, 435, 452, 452, 460, 460, 487, 487, 515, 515, 535, 535, 553, 553, 700, 700, 728, 728, 746, 746, 781, 781, 818, 818, 858, 858, 871, 871, 886, 886]}, "dispersion_cm-1": {"(ζ, 0, 0)": {"ζ = 0": [0, 0, 0, 55, 61, 71, 75, 84, 97, 100, 107, 111, 115, 121, 124, 126, 128, "…", 855, 861, 869, 876, 906], "ζ = 1/4*": [37, 43, 50, 67, 72, 76, 82, 90, 96, 98, 108, 110, 116, 119, 126, "…", 854, 865, 870, 874, 897], "ζ = 1/2": [60, 61, 69, 69, 80, 82, 84, 94, 95, 109, 115, 115, 118, 119, 125, "…", 854, 869, 871, 873, 885]}, "(0, ζ, 0)": {"ζ = 0": [0, 0, 0, 55, 61, 71, 78, 83, 96, 107, 108, 111, 116, 121, 124, 127, 127, "…", 855, 863, 872, 876, 906], "ζ = 1/4*": [34, 37, 57, 70, 74, 80, 82, 86, 93, 94, 108, 112, 113, 117, 122, "…", 857, 865, 873, 876, 899], "ζ = 1/2": [60, 60, 69, 69, 82, 82, 93, 93, 99, 99, 106, 106, 110, 110, 125, 125, 133, 133, 141, 141, 152, 152, 158, 158, 168, 168, 175, 175, 178, 178, "…", 781, 781, 814, 814, 858, 858, 869, 869, 887, 887]}, "(0, 0, ζ)": {"ζ = 0": [0, 0, 0, 55, 61, 71, 75, 83, 96, 100, 108, 111, 115, 121, 124, 126, 127, "…", 857, 861, 863, 903, 906], "ζ = 1/4*": [21, 23, 43, 52, 57, 69, 73, 87, 95, 99, 100, 111, 116, 122, 124, "…", 857, 861, 862, 904, 906], "ζ = 1/2": [38, 38, 45, 45, 71, 71, 78, 78, 91, 91, 108, 108, 118, 118, 125, 125, 126, 126, 150, 150, 154, 154, 156, 156, 174, 174, 177, 177, 182, 182, "…", 798, 798, 811, 811, 856, 856, 862, 862, 906, 906]}}, "density_of_states": {"bin_width_cm-1": 50, "percent_of_modes": [1, 9, 11, 13, 8, 7, 8, 8, 6, 5, 5, 1, 0, 1, 5, 2, 3, 6, 0]}, "mean_frequency_cm-1": 355, "mean_frequency_by_element_cm-1": {"Li": 298, "Fe": 230, "Se": 247, "O": 416}, "debye_temperature_of_the_mean_frequency_K": 680, "widest_gap_cm-1": 101, "branch_groups": [{"branches": 74, "range_cm-1": [0, 495], "kinetic_energy_percent": {"O": 56, "Se": 28}}, {"branches": 6, "range_cm-1": [504, 597], "kinetic_energy_percent": {"O": 85, "Se": 11}}, {"branches": 16, "range_cm-1": [698, 906], "kinetic_energy_percent": {"O": 85, "Se": 14}}], "zero_point_energy_meV_per_atom": 65.9, "vibrational_free_energy_meV_per_atom": {"50 K": 66, "100 K": 64, "200 K": 53, "298 K": 35, "600 K": -57, "1000 K": -234}, "vibrational_entropy_J_per_K_mol_atoms": {"50 K": 1.7, "100 K": 5.8, "200 K": 14.3, "298 K": 21.2, "600 K": 36.2, "1000 K": 48.3}, "isochoric_heat_capacity_J_per_K_mol_atoms": {"50 K": 3.6, "100 K": 8.9, "200 K": 15.6, "298 K": 19.1, "600 K": 23.0, "1000 K": 24.2}, "isochoric_specific_heat_at_298_K_J_per_g_K": 0.568, "mean_on_site_force_constant_N_per_m": {"Li": 39, "Fe": 215, "Se": 498, "O": 220}, "rms_displacement_along_one_axis_at_298_K_Å": {"Li": 0.138, "Fe": 0.083, "Se": 0.087, "O": 0.112}, "rms_displacement_along_one_axis_at_0_K_Å": {"Li": 0.095, "Fe": 0.042, "Se": 0.039, "O": 0.064}, "rms_displacement_by_axis_at_298_K_Å": {"Li": {"a": 0.135, "b": 0.143, "c": 0.135}, "Fe": {"a": 0.087, "b": 0.084, "c": 0.079}, "Se": {"a": 0.094, "b": 0.08, "c": 0.085}, "O": {"a": 0.122, "b": 0.112, "c": 0.101}}}, "structure": {"cell": {"a": 5.992, "b": 6.807, "c": 10.336}, "sites": [["Li", "2a", 0, 0, 0], ["Fe", "2b", 0.5, 0, 0.1233], ["Se", "4c", 0.2213, 0.1305, 0.7233], ["Se", "4c", 0.2767, 0.6354, 0.913], ["O", "2a", 0, 0, 0.633], ["O", "2b", 0.5, 0, 0.4944], ["O", "4c", 0.0875, 0.2017, 0.8546], ["O", "4c", 0.2213, 0.1638, 0.1287], ["O", "4c", 0.3134, 0.6506, 0.4923], ["O", "4c", 0.398, 0.6844, 0.7691]], "relaxed_in": "r²SCAN+U (U = 2.5 eV on Fe)", "starting_structure": "a calculated one from the Materials Project"}, "ground_state": {"method": "r²SCAN+U", "program": "dft", "energy_above_hull_meV_per_atom": 3, "magnetic_order": "antiferromagnetic"}, "notes_on_the_results": {"notes": ["The optical frequencies at Γ are without the shift of the longitudinal modes, which takes none above the highest.", "The zone's boundary is listed only where a wave doubles the cell. The softest mode there has 64% of its kinetic energy on Se and 29% on O. O moves furthest.", "The forces are those of its calculated antiferromagnetic order at 0 K."]}, "run_times": {"this_property": ["r²SCAN+U single point, 223 runs (spin-polarised): from 29 s (64 atoms, 32 k-points) to 5.0 min (128 atoms, 16 k-points) on 16 vCPUs, summing to 9.6 h.", "PBEsol+U single point, 2 runs (64 atoms, spin-polarised): 12 s (12 k-points) and 29 s (54 k-points) on 16 vCPUs (AMD EPYC).", "PBEsol+U relaxation (64 atoms, 12 k-points, spin-polarised, 8 steps): 33 s on 16 vCPUs (AMD EPYC).", "PBEsol+U single point with band energies, 2 runs (64 atoms, 54 k-points, spin-polarised): 56 s (bands at 11 k-points) and 3.6 min (bands at 47 k-points) on 16 vCPUs.", "PBEsol+U DFPT permittivity and Born charges with their ground state (64 atoms, 24 k-points, further k-points of its own for the field's response, spin-polarised): 5.7 min on 16 vCPUs (Intel Xeon).", "phonopy, phonon spectrum and thermal properties from given force constants (32 atoms): 6 s on 4 vCPUs (AMD EPYC).", "phonopy, phonon density of states from given force constants (32 atoms): 3 s on 4 vCPUs (AMD EPYC).", "phonopy, phonon dispersion from given force constants (32 atoms): 2 s on 4 vCPUs (AMD EPYC).", "Together these used 156 vCPU-hours."]}}